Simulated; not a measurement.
{"formula": "ErBiW2O9", "space_group": "Pnma", "property": "refractive index and optical absorption", "method": {"name": "r²SCAN by independent particles, moved to HSE06's gap, without excitons, local fields, phonons or spin–orbit coupling", "program": "our DFT code", "known_error": "We have no test with 4f electrons held in the core, and in our tests on 54 other crystals with direct gaps over 1.2 eV, it missed the refractive index measured below the gap by 3% on average."}, "notes": ["If p, d or f levels of Bi and W form a band edge, spin–orbit coupling mixes them, which can brighten a weak or forbidden transition, though not one that parity forbids, and can shrink the spread between polarisations. The 4f electrons of Er are held in the core, so every transition from or to them is missing, and the real crystal can absorb light below these onsets.", "The onsets share the error of HSE06's gap. In our tests on 35 oxides of early transition metals to which it gave over 4 eV, HSE06's gap was always wider than the measured one, mostly an edge of absorption, by 1.0 eV on average.", "Coordinates of k are in the reciprocal axes of the conventional cell.", "The remaining notes are on the crystal's structure and ground state.", "Er is calculated as trivalent, with its 4f electrons held in the core, so their moment and levels are left out. Its PAW file is pslibrary's, regenerated with an added f projector that was set by agreement with VASP.", "The gap in r²SCAN is usually too narrow, but the 4f levels that are left out, above all Pr's and Tb's, can really lie inside a wide gap, and make the real one narrower still.", "The ground state's values with spin–orbit coupling are our DFT code's without it, plus the changes that VASP finds in r²SCAN, since our DFT code can't add it with our PAW files that hold 4f electrons in the core."], "caution": "Some of these results are doubtful; see the notes after them.", "structure": {"cell": {"a": 31.866, "b": 5.627, "c": 3.935}, "sites": [["Er", "4c", 0.1678, 0.25, 0.2371], ["Bi", "4c", 0.0277, 0.25, 0.7872], ["W", "4c", 0.2937, 0.25, 0.2957], ["W", "4c", 0.4199, 0.25, 0.7906], ["O", "4c", 0.2387, 0.25, 0.229], ["O", "4c", 0.2975, 0.25, 0.7482], ["O", "4c", 0.426, 0.25, 0.2453], ["O", "8d", 0.0292, 0.5213, 0.2383], ["O", "8d", 0.1141, 0.5012, 0.2366], ["O", "8d", 0.1788, 0.0283, 0.7326]], "relaxed_in": "r²SCAN", "starting_structure": "a calculated one from the Materials Project"}, "values": {"refractive_index_at_long_wavelengths": 2.17, "electronic_permittivity": 4.69, "refractive_index_at_589_nm": 2.23, "refractive_index_at_589_nm_by_polarisation": {"along a": 2.18, "along b": 2.29, "along c": 2.22}, "birefringence_at_long_wavelengths": 0.09, "birefringence_at_589_nm": 0.102, "abbe_number": 26, "onset_of_direct_absorption_at_1_per_μm_eV": 4.49, "onset_above_band_gap_eV": 0.3, "onset_of_direct_absorption_at_10_per_μm_eV": 4.98, "direct_absorption_at_589_nm_per_μm": 0, "efficiency_of_an_ideal_solar_cell_0.5_μm_thick_by_direct_absorption_percent": 0.0}, "ground_state": {"method": "r²SCAN", "program": "our DFT code", "energy_above_hull_meV_per_atom": 2, "magnetic_order_without_4f_moments": "none"}, "notes_on_the_results": {"notes": ["Every transition is moved up by 0.85 eV, which makes the least direct gap 4.36 eV, as in HSE06. The band gap in HSE06 is 4.19 eV, and without phonons nothing is absorbed between the two.", "The transition across r²SCAN's least direct gap, at a point near k = (0, 0.23, 0), is weak: its Kane energy 2|p|²/m is 0.02 eV, as a mean over polarisations (0.00 along a, 0.01 along b and 0.06 along c). Several states lie at each end, and the Kane energy is summed over those at one end. The first transition at that point whose mean Kane energy is 1 eV or more lies 1.04 eV higher.", "Some polarisation reaches 1 per μm at 4.46 eV, and at 4.66 eV all of them do, a spread of 0.20 eV. By axis, it is first reached at 4.66 eV along a, 4.63 eV along b and 4.46 eV along c.", "Up to 11 eV, the mean ε₂, smoothed by 0.1 eV, has a peak of 8.2 at 6.3 eV.", "Spin–orbit coupling, which is left out, narrows the least direct gap by an estimated 0.09 eV, and may move the onsets by as much.", "The remaining notes are on the crystal's structure and ground state.", "Learned potentials relaxed some other structures of this formula and put them higher, and DFT didn't calculate them, so one may still be lower."]}, "run_times": {"this_property": ["Our DFT code, HSE06 single point with band energies (52 atoms, 18 k-points, bands at 10 k-points): 20 min on 32 vCPUs (Intel Xeon).", "Our DFT code, r²SCAN single point with independent-particle optics, 2 runs (52 atoms, 35 k-points): 34 s (1 k-point for the optics, 148 empty bands) and 8.0 min (212 empty bands, k·p interpolation between the k-points) on 16 vCPUs (AMD EPYC).", "Together these used 13 vCPU-hours."]}}